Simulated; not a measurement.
{"formula": "AgCdGaTe3", "space_group": "Cm", "property": "electric field gradients and quadrupole couplings", "method": {"name": "r²SCAN+rVV10", "program": "dft", "known_error": "In our tests on 74 crystals, 83 quadrupole couplings of various elements lay typically 10% from the measured ones, and within 25% four times in five, though small ones can be far off."}, "notes": ["The gradients are for atoms at rest. Vzz is the tensor's principal value of largest size. A coupling is the size of eQVzz/h, for the isotope's tabulated quadrupole moment Q (Stone, IAEA, INDC(NDS)-0833, 2021). A site's number counts its element's sites in the structure's order.", "Spin–orbit coupling is left out, which can move the gradients at and beside Te. In our tests it moved some heavy elements' by next to nothing, and Bi's in Bi₂Se₃ by over half.", "The remaining notes are on the crystal's structure and ground state.", "The ground state's two gaps alone don't show whether spin–orbit coupling has inverted the bands.", "r²SCAN+rVV10 puts Cu's and Ag's filled d levels too high, so such a compound's gap is typically 0.6 to 1.1 eV too narrow, and can close.", "With spin–orbit coupling a gap in r²SCAN+rVV10 is usually too narrow, unless the bands are inverted, so it needn't be nearer the real one than the gap without."], "caution": "Some of these results are doubtful; see the notes after them.", "values": {"sites": {"Ag": {"Vzz_1e21_V_per_m2": 2.89, "asymmetry": 0.13}, "Cd": {"Vzz_1e21_V_per_m2": -2.28, "asymmetry": 0.49}, "Ga": {"Vzz_1e21_V_per_m2": -4.38, "asymmetry": 0.35, "Vzz_axis": "at 25° to its shortest bond (to Te)", "isotope": "69Ga", "quadrupole_coupling_size_MHz": 18.1, "highest_NQR_line_MHz": 9.24}, "Te1": {"Vzz_1e21_V_per_m2": -25.1, "asymmetry": 0.85}, "Te2": {"Vzz_1e21_V_per_m2": 29.0, "asymmetry": 0.78}, "Te3": {"Vzz_1e21_V_per_m2": 22.5, "asymmetry": 0.17}}}, "structure": {"cell": {"a": 14.825, "b": 4.427, "c": 6.43, "beta": 115.76}, "sites": [["Ag", "2a", 0, 0, 0], ["Cd", "2a", 0.3273, 0, 0.3238], ["Ga", "2a", 0.6592, 0, 0.6402], ["Te", "2a", 0.1593, 0, 0.8831], ["Te", "2a", 0.5006, 0, 0.2534], ["Te", "2a", 0.8247, 0, 0.59]], "relaxed_in": "r²SCAN+rVV10", "starting_structure": "a calculated one, made by putting other elements into a structure from the Materials Project or the Crystallography Open Database and relaxing it with the learned potential PET-OMat"}, "ground_state": {"method": "r²SCAN+rVV10", "program": "dft", "energy_above_hull_meV_per_atom": 22, "magnetic_order": "none"}, "notes_on_the_results": {"notes": ["By Löwdin's projections, Ga's p orbital along the axis of Vzz holds 0.65 electrons, and the two across it 0.61 each on average. These counts move charge from anions to cations, so they compare only between sites with like neighbours, and to about 0.03 electron. In our tests an imbalance of under 0.2 electron followed the gradient poorly.", "Where the asymmetry is near 1, Vzz's sign and axis say little."]}, "run_times": {"this_property": ["r²SCAN+rVV10 single point with electric field gradients (6 atoms, 192 k-points): 28 s on 4 vCPUs (AMD EPYC).", "r²SCAN+rVV10 single point (6 atoms, 192 k-points): 36 s on 4 vCPUs (AMD EPYC).", "Together these used 4.3 vCPU-minutes."]}}